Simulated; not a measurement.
{"formula": "MgSc2VO6", "space_group": "P1", "property": "refractive index and optical absorption", "method": {"name": "r²SCAN+U by independent particles, moved to HSE06's gap, without excitons, local fields, phonons or spin–orbit coupling", "program": "dft", "known_error": "We have no test on magnets, and in our tests on 54 other crystals with direct gaps over 1.2 eV, it missed the refractive index measured below the gap by 3% on average."}, "notes": ["The onsets share the error of HSE06's gap. In our tests on seven magnetic oxides of Ti or V, HSE06's gap was 0.9 to 2.2 eV wider than the measured one.", "Coordinates of k are in the reciprocal axes of the conventional cell.", "The remaining notes are on the crystal's structure and ground state.", "r²SCAN+U can choose the wrong magnetic order, or give one to a crystal that really has none.", "A U can give moments to a compound with one d electron that really has none, as it does the metal SrVO₃, and VO₂, whose ions really pair."], "caution": "Some of these results are doubtful; see the notes after them.", "structure": {"cell": {"a": 5.155, "b": 5.207, "c": 5.49, "alpha": 90.91, "beta": 117.41, "gamma": 119.74}, "sites": [["Mg", "1a", 0, 0, 0], ["Sc", "1a", 0.5709, 0.2808, 0.8585], ["Sc", "1a", 0.5779, 0.7922, 0.3577], ["V", "1a", 0.9871, 0.4905, 0.48], ["O", "1a", 0.0852, 0.2147, 0.6775], ["O", "1a", 0.0848, 0.3888, 0.1969], ["O", "1a", 0.472, 0.8614, 0.6815], ["O", "1a", 0.4968, 0.106, 0.1851], ["O", "1a", 0.8098, 0.6931, 0.1898], ["O", "1a", 0.8282, 0.5911, 0.6726]], "relaxed_in": "r²SCAN+U (U = 1 eV on V)", "starting_structure": "a calculated one from the Alexandria database"}, "values": {"refractive_index_at_long_wavelengths": 2.05, "electronic_permittivity": 4.22, "refractive_index_at_589_nm": 2.11, "refractive_index_at_589_nm_by_polarisation": {"at 51° from c": 2.06, "at 39° from b": 2.08, "at 24° from a": 2.19}, "birefringence_at_long_wavelengths": 0.119, "birefringence_at_589_nm": 0.131, "abbe_number": 23, "onset_of_direct_absorption_at_1_per_μm_eV": 3.07, "onset_above_band_gap_eV": 0.08, "onset_of_direct_absorption_at_10_per_μm_eV": 4.78, "direct_absorption_at_589_nm_per_μm": 0, "efficiency_of_an_ideal_solar_cell_0.5_μm_thick_by_direct_absorption_percent": 2.3}, "ground_state": {"method": "r²SCAN+U", "program": "dft", "energy_above_hull_meV_per_atom": 49, "magnetic_order": "ferromagnetic"}, "notes_on_the_results": {"notes": ["Every transition is moved up by 1.66 eV, which makes the least direct gap 3.06 eV, as in HSE06. The band gap in HSE06 is 2.99 eV, and without phonons nothing is absorbed between the two.", "The transition across r²SCAN+U's least direct gap, at the zone-boundary point k = (0.5, −0.5, 0), is weak: its Kane energy 2|p|²/m is 0.02 eV, as a mean over polarisations. No transition at that point up to 3.0 eV higher has a mean Kane energy of 1 eV.", "The polarisations' onsets lie close together: their spread, from where one reaches 1 per μm to where all do, is 0.03 eV.", "Up to 10 eV, the mean ε₂, smoothed, has peaks of 0.68 at 3.2 eV, 2.8 at 5.6 eV and 6.5 at 8.3 eV.", "Sunlight (AM1.5G) offers 1.9 mA/cm² above the band gap of 2.99 eV, of which a film 500 nm thick on a mirror, with no reflection at its front, absorbs 1.0 by direct transitions. With only the radiative loss of a perfect absorber with that gap, a film's efficiency would be 2.3%. That is as uncertain as the absorption near the edge.", "The shift exceeds the gap that it corrects, so the strength of the absorption near the edge is uncertain. Where that absorption is strong, the index is uncertain too, even at long wavelengths. In a magnet one shift for all transitions is crude, and those within an ion's own shell, which colour many such crystals, are missing."]}, "run_times": {"this_property": ["HSE06 single point with band energies (10 atoms, 4×4×4 k-mesh, bands at 2 k-points, spin-polarised): 42 s on 16 vCPUs (AMD EPYC).", "r²SCAN+U single point with independent-particle optics, 2 runs (10 atoms, 384 k-points, spin-polarised): 59 s (1 k-point for the optics, 28 empty bands) and 8.0 min (42 empty bands) on 16 vCPUs (AMD EPYC).", "Together these used 2.6 vCPU-hours."]}}